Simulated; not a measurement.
{"formula": "Pr3Ga3Ge2O10S3", "space_group": "P-62c", "property": "relaxed structure and ground state", "method": {"name": "rev-vdW-DF2", "program": "VASP 6.6.1", "in_general": "The crystal is relaxed with density functional theory in VASP, a plane-wave PAW code, using rev-vdW-DF2, a nonlocal van der Waals functional, with spin. DFT starts from a learned potential's guess (PET-MAD or PET-OMat) where that lies near the starting structure, and from the starting structure too where the guess goes far. A few collinear magnetic orders are tried wherever a moment survives, and the relaxation keeps the starting symmetry unless such an order lowers it. All this is at 0 K, for perfectly ordered crystals, without zero-point energy, spin–orbit coupling or a Hubbard U. VASP gives the energies, forces and stresses, and our own optimiser moves the atoms and the cell, with the stress corrected for the finite cutoff.", "caveats": ["Holding 4f in the core can leave false steps in formation energy against La and Lu, which keep it in the valence. We haven't measured them in rev-vdW-DF2. A frozen 4f shell overstates the lanthanides' contraction. In our r²SCAN tests against measured cells, insulators' volumes were typically 2% too large with Pr or Nd and 1 to 2% too small with Dy to Tm, against 0.5% too large with Y, La or Lu.", "Pr's filled 4f level can really lie above the anions' bands, and narrow the gap greatly. Pr₂O₃'s measured optical gap is 3.9 eV (quoted by Boust et al., arXiv:2110.00400), while in our test HSE06 gave 5.3 with that shell frozen.", "The starting structure is from Yan et al., Dalton Transactions, 2025, doi:10.1039/d5dt01100k, with one misprinted coordinate corrected.", "Our PAW files hold the 4f electrons of Pr in the core, as those of a trivalent ion, so its 4f moments and levels are left out unless a method treats that shell by name."]}, "notes": ["Pr is calculated as trivalent, with its 4f electrons held in the core, so their moment and levels are left out."], "values": {"volume_Å3_per_atom": 15.64, "density_g_per_cm3": 5.22, "formation_energy_eV_per_atom": -2.233, "band_gap_eV": 2.99, "magnetic_order_without_4f_moments": "none"}, "structure": {"cell": {"a": 10.118, "c": 7.411}, "sites": [["Pr", "6h", 0.0326, 0.3861, 0.25], ["Ga", "6g", 0.8087, 0, 0], ["Ge", "4f", "1/3", "2/3", 0.0049], ["O", "2c", "1/3", "2/3", 0.25], ["O", "6g", 0.1791, 0, 0], ["O", "12i", 0.1589, 0.5024, 0.5378], ["S", "6h", 0.0199, 0.6896, 0.25]], "relaxed_in": "rev-vdW-DF2", "starting_structure": "a measured one, from a paper's table", "before_relaxation": {"space_group": "P-62c", "cell": {"a": 10.092, "c": 7.425}, "sites": [["Pr", "6h", 0.0239, 0.3814, 0.25], ["Ga", "6g", 0.8094, 0, 0], ["Ge", "4f", "1/3", "2/3", 0.0114], ["O", "2c", "1/3", "2/3", 0.25], ["O", "6g", 0.1764, 0, 0], ["O", "12i", 0.16, 0.5033, 0.5342], ["S", "6h", 0.0163, 0.6903, 0.25]]}}, "notes_on_the_results": {"notes": ["Relaxed Pr₃Ga₃Ge₂O₁₀S₃: space group P-62c, 42 atoms in the primitive cell, 15.64 Å³ per atom, 5.22 g/cm³", "Neighbours: Pr has 7 O at 2.36 to 2.95 Å and 2 S at 3.13 and 3.14 Å [1 more S at 3.91 Å]. Ga has 2 O at 1.88 Å (113° apart) and 2 S at 2.27 Å [GaO₂S₂ tetrahedron, angles 105 to 113°]. Ge has 4 O (3 at 1.74 and 1 at 1.82 Å) [GeO₄, with angles of 100 and 117°]. O1 has 2 Ge at 1.82 Å (180° apart) and 3 Pr at 2.95 Å. O2 has 2 Ga at 1.88 Å (127° apart) and 2 Pr at 2.69 Å. O3 has 1 Ge at 1.74 Å and 2 Pr at 2.36 and 2.46 Å. S has 2 Ga at 2.27 Å (109° apart) and 2 Pr at 3.13 and 3.14 Å. The shortest Ga–Ga distance is 3.35 Å, Pr–Ge 3.46 Å, Pr–Ga 3.61 Å, Ge–Ge 3.63 Å and Pr–Pr 3.75 Å.", "Formation energy: −2.233 eV per atom, from double hcp Pr (space group P6_3/mmc), α-Ga (space group Cmce), Ge (space group Fd-3m), O₂ molecules and orthorhombic S₈ (space group Fddd).", "Holding 4f in the core can leave false steps in formation energy against La and Lu, which keep it in the valence. We haven't measured them in rev-vdW-DF2. A frozen 4f shell overstates the lanthanides' contraction. In our r²SCAN tests against measured cells, insulators' volumes were typically 2% too large with Pr or Nd and 1 to 2% too small with Dy to Tm, against 0.5% too large with Y, La or Lu. Pr's filled 4f level can really lie above the anions' bands, and narrow the gap greatly. Pr₂O₃'s measured optical gap is 3.9 eV (quoted by Boust et al., arXiv:2110.00400), while in our test HSE06 gave 5.3 with that shell frozen.", "Magnetism: no moments survive from a start with parallel spins. Pr's 4f moment is left out, since its 4f electrons are held in the core.", "Band gap (rev-vdW-DF2): 2.99 eV. Whether it is direct is left open, since the calculated cell is nearly 2 copies of a smaller one, whose bands it folds together."]}, "run_times": {"this_calculation": ["The learned potential PET-OMat, first guess at the structure, which DFT may not use (42 atoms): 14 s on 4 vCPUs (AMD EPYC).", "VASP, rev-vdW-DF2 single point, 2 runs (42 atoms): 3.5 min (12 k-points, spin-polarised, light settings) and 6.0 min (36 k-points) on 32 vCPUs.", "The learned potential PET-OMat, finite-difference Hessian to precondition DFT's relaxation (42 atoms): 11 s on 4 vCPUs (AMD EPYC).", "VASP, rev-vdW-DF2 relaxation (42 atoms, 12 k-points, 3 steps): 6.0 min on 32 vCPUs (Intel Xeon).", "VASP, rev-vdW-DF2 single point with band energies (42 atoms, 3×3×3 k-mesh, bands at 37 k-points): 12 min on 32 vCPUs (AMD EPYC).", "Together these used 15 vCPU-hours."]}}